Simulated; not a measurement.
{"formula": "SrRuF5", "space_group": "C2/c", "property": "band gap", "method": {"name": "HSE06, without phonons or spin–orbit coupling", "program": "dft", "known_error": "In our one test on a magnet of a 4d or 5d metal HSE06's gap was about 2 eV wider than the measured one, and in 44 magnetic insulators of 3d metals it missed by 0.7 eV on average."}, "notes": ["Excitations within a partly filled d shell can absorb light far below this gap.", "An atomic sphere holds only a third to three quarters of a 4d or 5d ion's spin.", "Coordinates of k are in the reciprocal axes of the conventional cell.", "The remaining notes are on the crystal's structure and ground state.", "r²SCAN can choose the wrong magnetic order, or give one to a crystal that really has none."], "caution": "The crystal's structure or ground state is in some doubt; see the notes after the results.", "structure": {"cell": {"a": 9.497, "b": 6.801, "c": 7.944, "beta": 114.76}, "sites": [["Sr", "4e", 0, 0.4532, 0.25], ["Ru", "4a", 0, 0, 0], ["F", "4e", 0, 0.0842, 0.25], ["F", "8f", 0.0108, 0.2898, 0.9712], ["F", "8f", 0.2261, 0.0187, 0.6158]], "relaxed_in": "r²SCAN", "starting_structure": "a calculated one from the Alexandria database"}, "values": {"band_gap_eV": 2.67, "gap_type": "indirect, but nearly direct", "valence_top_at": "zone-boundary point k = (1, 0, 0)", "conduction_bottom_at": "zone-boundary point k = (0.5, 0.5, 0)", "least_direct_gap_eV": 2.68, "least_direct_gap_at": "zone-boundary point k = (0.5, 0.5, 0)", "sizes_of_the_largest_moments_within_atomic_spheres_μB": {"Ru": 0.64}}, "ground_state": {"method": "r²SCAN", "program": "dft", "energy_above_hull_meV_per_atom": 51, "band_gap_eV": 0.81, "magnetic_order": "antiferromagnetic"}, "notes_on_the_results": {"notes": ["The remaining notes are on the crystal's structure and ground state.", "The ground state leaves out spin–orbit coupling, which is strong on Ru, and can change or remove the moments, and with them the order and any gap."]}, "run_times": {"this_property": ["HSE06 single point with band energies (14 atoms, 32 k-points, bands at 6 k-points, spin-polarised): 69 s on 16 vCPUs (AMD EPYC)."]}}